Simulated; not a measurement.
{"formula": "RhPt3Al", "space_group": "Cmcm", "property": "plasma frequency and Fermi velocity", "method": {"name": "r²SCAN", "program": "The DFT code and BoltzTraP2 26.3.1", "known_error": "In our tests on 28 metals, its plasma frequencies missed the measured ones by 13% in the median and were mostly too high, most of all in the magnets Fe and FeSn, at 1.7 and 2.6 times the measured."}, "notes": ["BoltzTraP2 interpolated the bands from 4416 irreducible k-points. The sums over the Fermi surface are at 300 K, without spin–orbit coupling. The plasma frequency is Drude's, unscreened. All electrons are taken to have one mean free path λ, which isn't calculated. Correlations that make electrons heavier are left out."], "values": {"plasma_frequency_eV": 3.98, "rms_fermi_velocity_1e5_m_per_s": 3.4, "resistivity_times_mean_free_path_1e-16_ohm_m2": 11.8, "lowest_plasma_frequency_eV": 2.2, "highest_plasma_frequency_eV": 4.66, "resistivity_times_mean_free_path_along_best_axis_1e-16_ohm_m2": 8.54, "resistivity_times_mean_free_path_along_worst_axis_1e-16_ohm_m2": 36.9}, "structure": {"cell": {"a": 3.916, "b": 19.368, "c": 3.847}, "sites": [["Rh", "4c", 0, 0.1519, 0.25], ["Pt", "4c", 0, 0.5562, 0.25], ["Pt", "4c", 0, 0.7472, 0.25], ["Pt", "4c", 0, 0.9482, 0.25], ["Al", "4c", 0, 0.3523, 0.25]], "relaxed_in": "r²SCAN", "starting_structure": "a calculated one from the Alexandria database"}, "ground_state": {"method": "r²SCAN", "program": "dft", "energy_above_hull_meV_per_atom": 61, "magnetic_order": "none"}, "notes_on_the_results": {"notes": ["The plasma frequency is 4.66 eV along c, 4.58 along a and 2.20 along b, with a root mean square of 3.98. On their own k-mesh, these sums have 0.77 states per eV and atom at the Fermi level.", "The resistivity times λ is 8.54 × 10⁻¹⁶ Ω m² along a, 9.16 along c and 36.9 along b, with a harmonic mean of 11.8."]}, "run_times": {"this_property": ["r²SCAN single point with band energies (10 atoms, 280 k-points, bands at 96 k-points): 46 s on 4 vCPUs (Intel Xeon).", "r²SCAN single point with band energies, 12 runs (10 atoms, 280 k-points): from 11 s (bands at 258 k-points) to 29 s (bands at 1,104 k-points) on 16 vCPUs (AMD EPYC), summing to 3.6 min.", "BoltzTraP2, band interpolation and Boltzmann transport, 4 runs (10 atoms, 9 bands): from 6 s (96 irreducible k-points) to 16 s (1,629 irreducible k-points) on 4 vCPUs (AMD EPYC), summing to 35 s.", "BoltzTraP2, band interpolation and Boltzmann transport (10 atoms, 9 bands, 4,416 irreducible k-points): 61 s on 32 vCPUs (AMD EPYC).", "Together these used 96 vCPU-minutes."]}}